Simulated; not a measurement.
{"formula": "ZnAl2Te4", "space_group": "I-4", "property": "point defect", "of": {"defect": "Al vacancy", "site": ["Al", "2b", 0, 0, 0.5]}, "method": {"name": "HSE06 supercell at one k-point, with the atoms held where r²SCAN+rVV10 left them after a search in PBEsol, and corrected for its size", "program": "VASP 6.6.1, with our DFT code for the band gap and the permittivities, and pydefect 0.10.1 for the correction", "known_error": "This sort of defect wasn't checked systematically, but donors' levels deeper than 0.1 eV were 0.3 eV from measured ones on average, and anion vacancies' 0.5 eV; it binds localised holes less deeply than our study in r²SCAN, by up to 2 eV in the widest gaps."}, "notes": ["Charges from +3 to −3 were calculated, in a supercell of 56 atoms whose images lie 12.0 Å apart. There, at one mean-value k-point, away from Γ, VASP relaxed 44 defect structures with PBEsol, and then, with r²SCAN+rVV10, the best at each charge that the defect held. A relaxation stops, often at its first step in the second functional, once it is predicted to gain under 4 meV more in the first or 8 meV in the second, and that gain is counted. One that runs out of steps may have up to 50 meV left. The size correction (after Kumagai and Oba) uses a static permittivity of 9.6 to 9.8 by axis. Of two sites it is on the one that is lowest at a charge of −3, by 0.09 eV in PBEsol. Its other charges were started only there, and on another site its levels may differ.", "At a charge of −1 or above, the vacancy's holes can bond the anions around it in many ways. So further starting structures brought those anions together, or moved one towards the empty site. The most promising new structures, if any, were also relaxed in r²SCAN+rVV10, and count where it finds them clearly lower. A still lower one isn't ruled out.", "The remaining notes are on the crystal's structure and ground state.", "The gap in r²SCAN+rVV10 is typically 20 to 30% too narrow, by our tests.", "With spin–orbit coupling a gap in r²SCAN+rVV10 is usually too narrow, so it needn't be nearer the real one than the gap without."], "caution": "Some of these results are doubtful; see the notes after them.", "structure": {"cell": {"a": 6, "c": 11.829}, "sites": [["Zn", "2a", 0, 0, 0], ["Al", "2b", 0, 0, 0.5], ["Al", "2c", 0, 0.5, 0.25], ["Te", "8g", 0.2349, 0.2617, 0.6328]], "relaxed_in": "r²SCAN+rVV10", "starting_structure": "a calculated one from the Materials Project"}, "values": {"host_band_gap_eV": 2.44, "stable_charges": null, "transition_levels": [{"charges": "+3/+2", "above_valence_band_eV": null, "below_conduction_band_eV": null}, {"charges": "+2/+1", "above_valence_band_eV": null, "below_conduction_band_eV": null}, {"charges": "+1/-1", "above_valence_band_eV": null, "below_conduction_band_eV": null}, {"charges": "-1/-2", "above_valence_band_eV": null, "below_conduction_band_eV": null}, {"charges": "-2/-3", "above_valence_band_eV": 1.49, "below_conduction_band_eV": 0.95}]}, "ground_state": {"method": "r²SCAN+rVV10", "program": "our DFT code", "energy_above_hull_meV_per_atom": 0, "magnetic_order": "none"}, "notes_on_the_results": {"notes": ["VASP then ran HSE06 on eight of the defect's structures and on the perfect cell, with the atoms held. Those are the states that were stable in r²SCAN or might become so, and the hybrid hasn't tested any other charge. The valence-band top is the perfect cell's highest level, moved by r²SCAN's step from its k-point to the true top, and the gap of 2.4 eV is HSE06's by our DFT code. These values leave out spin–orbit coupling, which narrows the ground state's gap by 0.27 eV.", "A hybrid can put a charge's structures and spins in another order than r²SCAN+rVV10 does, and tends to favour bonds between anions. So any other one that r²SCAN+rVV10 had relaxed was to be repeated too, if by r²SCAN+rVV10's differences of energy it would come within 0.2 eV of being stable in HSE06, or within 0.8 eV where it has more such bonds than r²SCAN+rVV10's choice. That added two runs, at a charge of +2 and −1, but none of them changes the stable states.", "A charge between +1 and −1 may be stable too. (−2/−3) lies 1.49 eV above the valence-band top and 0.95 eV below the conduction-band bottom.", "At a charge of −3, its 4 nearest Te (at first 2.63 Å away) move about 0.15 Å inwards. At a charge of −2, with one unpaired electron and 76% of the atoms' spin on two Te, its 4 nearest Te (at first 2.63 Å away) move by 0.1 to 0.4 Å inwards. At a charge of −1, with two unpaired electrons and 77% of the atoms' spin on four Te, its 4 nearest Te (at first 2.63 Å away) move by 0.1 to 0.4 Å inwards. At a charge of +1, one Te atom nearby moves 1.9 Å towards the site, and then has 2 Te at 2.86 to 2.92 Å and 1 Al at 2.95 Å. At a charge of +2, with one unpaired electron and 85% of the atoms' spin on four Te, one Te atom nearby moves 2.6 Å, into the empty site, and then has 3 Te at 2.89 to 2.92 Å.", "Each charge's spin was chosen at a k-point that splits degenerate levels, and in PBEsol unless another came close there, so a higher one may be the true one. At a charge of +2 it has in effect become Te on Al's site beside a vacancy of Te. No barrier to that change was calculated, so a plain vacancy may persist, with other levels. Only the nearest neighbours are listed, so longer bonds may be left out.", "The study in r²SCAN has these doubts, which the hybrid hasn't tested. With the Fermi level at the conduction-band bottom, Zn on Al's site and a distant vacancy of Zn together cost 1.4 eV less, so there this vacancy may turn into such a pair. A separate search, for the crystal's neutral vacancies, which our DFT code relaxed from a learned potential's guesses, found this defect lower, with a formation energy at the valence-band top of 1.40 eV at a charge of 0, though perhaps on another site. So a stable charge or a level may be missing or wrong here.", "HSE06 often makes so wide a gap too narrow, by a few tenths of an eV or, in the widest, by over 2 eV, so levels may lie further from one edge or both than is given, and one just inside the true gap may be missed.", "Separate calculations, on this crystal or similar ones, suggest that, at a charge of −2 or −3, the vacancy may have a lower structure than this search found, in which an atom of another element has left its own site for the empty one. So the values that this is estimated to change most aren't given, and others may be off by some tenths of an eV. The other values and notes are for the structures that were found, which may persist behind a barrier that wasn't calculated.", "At some charges this defect may have a lower structure than the one that is described here, on this site or another. So the values that this is likeliest to change aren't given, and the others are for the structures that were found."]}, "run_times": {"this_property": ["Our DFT code, r²SCAN single point, 2 runs (7 atoms): 8 s (4×4×4 k-mesh) and 13 s (200 k-points) on 4 vCPUs (AMD EPYC).", "Our DFT code, r²SCAN single point with band energies, 3 runs (7 atoms): from 8 s (5×5×5 k-mesh, bands at 4 k-points) to 15 s (4×4×4 k-mesh, bands at 62 k-points) on 4 vCPUs (AMD EPYC), summing to 37 s.", "Our DFT code, HSE06 single point with band energies (7 atoms, 4×4×4 k-mesh, bands at 2 k-points): 48 s on 16 vCPUs (AMD EPYC).", "Our DFT code, r²SCAN DFPT Γ-point phonons, permittivity and Born charges with their ground state (7 atoms, 75 k-points, 7×7×7 k-mesh for the density and further k-points of its own for the field's response): 44 s on 16 vCPUs (AMD EPYC).", "pydefect, finite-size charge corrections, 66 runs: 2 to 6 s each on 4 vCPUs, summing to 3.5 min.", "Its runs, timed or not, include those on the perfect crystal, and the semilocal search for the defect's structures."]}}